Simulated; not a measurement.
{"molecule": "AsOCl2", "what": "The cross section and rate for the ionisation of dichlorooxoarsenic by electrons, with its polarisability, in the gas", "formula": "AsCl2O", "about": "Each species is calculated as one molecule in vacuum, in its lowest form found. Molecules are chosen to fill series, and some have never been made.", "series": ["The ions of MOCl2, in the gas", "The ions of As(O)X2, in the gas", "The ions of AsOClₙ, in the gas"], "method": {"structure": "The lowest form found of the neutral, a doublet, from starts that the learned potential OrbMol-v2 proposed. It was relaxed in ωB97X-D3(BJ), in PySCF.", "cross_section": "The binary-encounter-Bethe (BEB) model of Kim and Rudd (Phys. Rev. A 50, 3954), a formula with no fitted constant, on the binding and kinetic energies of Hartree–Fock orbitals from PySCF 2.15.1. Those are in def2-TZVP. The level with the largest share (92%) of the orbital that ωB97X-D3(BJ)'s ion lacks is moved to ωB97M-V's vertical ionisation energy, as is any that lies above that, and the others keep Hartree–Fock's energies, which are often too deep. The rates depend strongly on those levels, so they're rougher than the peak. It's the total over all the ions that a collision gives, but leaves out excitation followed by autoionisation. Orbitals of like energies are listed together. Atoms beyond Ne have that basis uncontracted, and SBKJC core potentials, after Huo and Kim (Chem. Phys. Lett. 319, 576). Ionisation from those cores is left out.", "on_G₀W₀'s_levels": "The same sum, on ωB97X-D3(BJ)'s orbitals in that basis, with their binding energies from PySCF's G₀W₀ (density-fitted, by analytic continuation), and with no level moved. Each estimates a band of the photoelectron spectrum, without spin–orbit coupling, though beyond about 20 eV a real band often breaks up into satellites. Levels that DFT puts deeper than 40 eV only keep DFT's energies, and are marked so. A level's make-up is Löwdin's, in the free atoms' orbitals. Each spin has levels of its own, which only roughly stand for the ion's multiplets.", "dipole_and_polarisability": "ωB97M-V without its VV10 term, in PySCF, with all electrons in x2c-TZVPPall and diffuse functions. The polarisability is the electronic part alone, from the dipole in small static fields."}, "checks_against_measurements": ["On 13 measured peak cross sections of main-group molecules (etchants, CO2 and halides of Si, Ga, Ge and Sn), BEB on Hartree–Fock's levels is off by a mean of 1.54 Å² (20.6%), and it misses the limits that were set beforehand (20% in values, 50% in their differences, and 85% of those with the right sign). Its mean signed error is -9.8%, and its largest is 3.71 Å². Its differences between related molecules are 38% off, and 10 of the 11 that are clearly not zero have the right sign. On those 13, BEB on G₀W₀'s levels is off by 22.7%, and misses the limits too. On 7 more (alcohols, oxides of nitrogen and C2H2), which are too few to judge, the two are off by 12.5% and 20.6%, or 16.1% and 19.5% with a rough value for SiMe4.", "The rates, and the cross sections away from the peak, aren't checked.", "On 240 measured photoelectron bands up to 20 eV, of 50 small closed-shell molecules with no metal (matched in order), G₀W₀ is off by a mean of 0.24 eV (1.6%) and at most 1.0 eV, which passes the limit of 3% that was set beforehand. On 58 measured first bands of closed shells, many with heavy atoms, G₀W₀ is off by a mean of 0.15 eV (1.3%) and at most 0.5 eV, which passes the limit of 3% that was set beforehand. Radicals' aren't checked.", "On 16 measured polarisabilities (of hydrides, halides, three metallocenes and OsO4), ωB97M-V is off by a mean of 0.31 Å³ (3.6%), which passes the limit of 6% that was set beforehand, as do its trends. It had no case like this one, so this counts as unchecked."], "doubts": ["Some of these results are doubtful; see the notes after them."], "vertical_ionisation_energy_eV": {"ωB97M-V": 10.67, "PBE0-D3(BJ)": 10.65, "r²SCAN-D4": 10.59, "B2GP-PLYP-D3(BJ)": 10.83, "CCSD(T)": 10.54}, "Hartree–Fock_orbitals_[binding_eV,kinetic_eV,electrons]": [[11.1, 25.8, 1, "moved to the ionisation energy"], [11.4, 26.2, 1], [12.9, 24.9, 2], [13.3, 25.6, 2], [13.8, 25.3, 2], [14.1, 39.7, 1], [14.4, 22.4, 1], [14.7, 19.8, 1], [15.0, 37.2, 1], [16.3, 42.2, 1], [16.6, 37.3, 1], [17.3, 45.8, 2], [19.0, 56.1, 1], [21.4, 30.7, 1], [22.3, 32.4, 1], [30.1, 14.8, 2], [30.9, 17.0, 1], [31.3, 14.6, 1], [35.6, 64.4, 1], [38.8, 74.7, 1], [561.8, 794.6, 2]], "BEB_cross_section_Å²": {"12 eV": 0.118, "15 eV": 0.901, "20 eV": 3.17, "30 eV": 6.47, "50 eV": 9.29, "70 eV": 9.94, "100 eV": 9.72, "200 eV": 7.72, "500 eV": 4.52, "1000 eV": 2.73}, "its_peak": {"eV": 76, "Å²": 9.96}, "BEB_rate_coefficient_for_Maxwellian_electrons_m³_per_s": {"kT = 2 eV": {"value": 1.3e-16, "with_the_methods'_highest_and_lowest_ionisation_energies": [1.3e-16, 1.3e-16]}, "kT = 3 eV": {"value": 1.4e-15, "with_the_methods'_highest_and_lowest_ionisation_energies": [1.3e-15, 1.4e-15]}, "kT = 5 eV": {"value": 1.1e-14, "with_the_methods'_highest_and_lowest_ionisation_energies": [1.1e-14, 1.1e-14]}, "kT = 10 eV": {"value": 6.3e-14, "with_the_methods'_highest_and_lowest_ionisation_energies": [6.3e-14, 6.3e-14]}}, "on_G₀W₀'s_levels": {"G₀W₀_levels_[binding_eV,kinetic_eV,electrons,make-up]": [[10.8, 33.3, 1, "41% Cl 3p, 21% As 4p"], [11.7, 39.5, 1, "46% O 2p, 39% Cl 3p"], [11.8, 49.1, 1, "61% O 2p, 38% Cl 3p"], [12.1, 42.3, 1, "58% Cl 3p, 42% O 2p"], [12.4, 28.8, 2, "89% Cl 3p"], [12.5, 40.9, 1, "59% Cl 3p, 40% O 2p"], [12.7, 26.0, 1, "91% Cl 3p"], [12.9, 29.0, 1, "84% Cl 3p"], [12.9, 32.2, 1, "75% Cl 3p, 24% O 2p"], [13.3, 28.8, 1, "82% Cl 3p"], [13.9, 24.1, 1, "54% Cl 3p, 26% As 4p"], [14.4, 33.7, 1, "36% O 2p, 32% Cl 3p"], [14.5, 39.2, 1, "38% O 2p, 38% Cl 3p"], [15.1, 25.1, 1, "55% Cl 3p, 24% As 4p"], [15.2, 43.7, 1, "50% O 2p, 27% Cl 3p"], [15.5, 25.0, 1, "59% Cl 3p, 22% As 4p"], [19.2, 27.6, 1, "35% As 4s, 26% Cl 3p"], [19.8, 26.4, 1, "38% As 4s, 22% Cl 3p"], [25.8, 15.0, 2, "89% Cl 3s"], [26.6, 19.5, 2, "72% Cl 3s"], [29.8, 60.8, 1, "64% O 2s"], [30.8, 65.6, 1, "69% O 2s"], [524.0, 793.9, 2, "100% O 1s", "DFT's"]], "BEB_cross_section_Å²": {"12 eV": 0.0854, "15 eV": 1.26, "20 eV": 3.95, "30 eV": 7.66, "50 eV": 10.8, "70 eV": 11.4, "100 eV": 11.1, "200 eV": 8.72, "500 eV": 5.08, "1000 eV": 3.06}, "its_peak": {"eV": 74, "Å²": 11.4}, "BEB_rate_coefficient_for_Maxwellian_electrons_m³_per_s": {"kT = 2 eV": 1.7e-16, "kT = 3 eV": 1.7e-15, "kT = 5 eV": 1.3e-14, "kT = 10 eV": 7.5e-14}, "agreement": "Its first level, at 10.80 eV, is 1% above ωB97M-V's vertical ionisation energy. Its peak is 15% above that on Hartree–Fock's levels, and its rate at kT = 3 eV is 27% above theirs."}, "in_ωB97M-V": {"dipole_moment_D": 2.06, "mean_polarisability_Å³": 9.83}, "atoms_in_ωB97X-D3(BJ)_Å": "As 0.000 0.000 0.000; O -1.031 0.769 1.001; Cl 0.026 0.921 -1.943; Cl 2.039 0.285 0.622", "notes_on_the_results": {"doubts": ["In ωB97M-V, AsOCl2⁺ at the neutral's structure is a mixture of spins (⟨S²⟩ is 0.30, against 0.00 for a pure singlet), and no energy is corrected for that."]}, "run_times": ["ωB97X-D3(BJ) relaxations of a neutral species, with its vibrations, and its single points in four functionals and with spin–orbit coupling, and its ions at that structure, its Hartree–Fock orbitals and its dipole in small fields, in PySCF (4 atoms): 407 s on 4 vCPUs (AMD EPYC).", "ωB97X-D3(BJ) single points of a neutral and its cation, with the neutral's Hartree–Fock orbitals and G0W0 levels, in PySCF (4 atoms): 82 s on 4 vCPUs (AMD EPYC)."]}